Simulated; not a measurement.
{"formula": "C7H6N4Zn", "space_group": "C2/c", "property": "one free layer's structure and bands, and the energy to peel it off the crystal", "method": {"name": "r²SCAN+rVV10, with HSE06 for the gap that is marked so", "program": "dft", "known_error": "In our tests its exfoliation energies lay within the wide scatter of measurements for three crystals and 35% under the one measurement for a fourth, the gaps of 11 monolayers were on average a fifth narrower than tunnelling spectra give on a substrate (which itself narrows them), and the ionisation energies of three dichalcogenides were within 0.15 eV of the usual values on a substrate, so that with the narrow gaps their affinities came out 0.4 to 0.6 eV too large, while wide-gap BN's ionisation energy was 1.5 eV too small. Those tests were all without HSE06."}, "notes": ["Here k is in the reciprocal vectors of the layer's cell.", "The layer's values leave out spin–orbit coupling.", "The shortest contact between the crystal's layers is H–H.", "The layer was relaxed with about 14 Å of vacuum between its images, keeping its symmetry, and wasn't tested for distortions or unstable vibrations.", "The space group and the ground state are the bulk crystal's, as are the sizes of the errors in the later notes, though their warnings about the method hold for the layer too.", "The remaining notes are on the crystal's structure and ground state.", "The gap in r²SCAN+rVV10 is typically 20 to 30% too narrow, by our tests."], "caution": "Some of these results are doubtful; see the notes after them.", "structure": {"free_layer": {"layer_group_in_its_standard_setting": "p112/a", "cell": {"a": 6.925, "b": 8.63, "gamma": 104.33}, "columns": ["element", "x", "y", "height_Å"], "atoms": [["Zn", 0.75, 0.0, -0.392], ["Zn", 0.25, 0.0, 0.392], ["C", 0.25, 0.5, -3.1], ["C", 0.1764, 0.3525, -2.271], ["C", 0.3236, 0.6475, -2.271], ["C", 0.5136, 0.7495, -2.236], ["C", 0.9864, 0.2505, -2.236], ["C", 0.2179, 0.7125, -1.327], ["C", 0.2821, 0.2875, -1.327], ["C", 0.7179, 0.7125, 1.327], ["C", 0.7821, 0.2875, 1.327], ["C", 0.0136, 0.7495, 2.236], ["C", 0.4864, 0.2505, 2.236], ["C", 0.6764, 0.3525, 2.271], ["C", 0.8236, 0.6475, 2.271], ["C", 0.75, 0.5, 3.1], ["N", 0.52, 0.8676, -1.346], ["N", 0.98, 0.1324, -1.346], ["N", 0.1632, 0.1564, -0.779], ["N", 0.3368, 0.8436, -0.779], ["N", 0.6632, 0.1564, 0.779], ["N", 0.8368, 0.8436, 0.779], ["N", 0.02, 0.8676, 1.346], ["N", 0.48, 0.1324, 1.346], ["H", 0.1295, 0.5144, -3.759], ["H", 0.3705, 0.4856, -3.759], ["H", 0.6454, 0.7441, -2.793], ["H", 0.8546, 0.2559, -2.793], ["H", 0.0643, 0.6722, -1.011], ["H", 0.4357, 0.3278, -1.011], ["H", 0.5643, 0.6722, 1.011], ["H", 0.9357, 0.3278, 1.011], ["H", 0.1454, 0.7441, 2.793], ["H", 0.3545, 0.2559, 2.793], ["H", 0.6295, 0.5144, 3.759], ["H", 0.8705, 0.4856, 3.759]], "relaxed_in": "r²SCAN+rVV10"}, "bulk_crystal": {"cell": {"a": 9.575, "b": 14.187, "c": 7.054, "beta": 118.6}, "sites": [["Zn", "4e", 0, 0.0217, 0.25], ["C", "4e", 0, 0.7179, 0.25], ["C", "8f", 0.1469, 0.3407, 0.8223], ["C", "8f", 0.2166, 0.4009, 0.9999], ["C", "8f", 0.2445, 0.3495, 0.7278], ["N", "8f", 0.1353, 0.0904, 0.1579], ["N", "8f", 0.1538, 0.0582, 0.9901], ["H", "8f", 0.0128, 0.2358, 0.8813], ["H", "8f", 0.1804, 0.4171, 0.12], ["H", "8f", 0.2337, 0.317, 0.5827]], "relaxed_in": "r²SCAN+rVV10", "starting_structure": "a measured one from the Crystallography Open Database"}}, "values": {"exfoliation_energy_meV_per_Å2": null, "layer_band_gap_eV": null, "layer_spacing_in_the_crystal_Å": 7.09, "shortest_contact_between_layers_Å": 2.33}, "ground_state": {"method": "r²SCAN+rVV10", "program": "dft", "energy_above_hull_meV_per_atom": 208, "magnetic_order": "none"}, "notes_on_the_results": {"notes": ["The state of the free layer is in doubt, since its cell was still changing at our limit on its steps. So the relaxed layer's figures are unreliable, and none is given as a value. Its structure is given as its runs left it.", "The layer's gap comes out indirect, with its valence top at k = (0, 0.5) and its conduction bottom at Γ, but by under 0.1 eV, too little for the method to settle.", "In HSE06, by the DFT code, at the same positions and without spin–orbit coupling, the layer's gap is 5.36 eV, direct or nearly so. The crystal's gap in HSE06 is 5.19 eV.", "The lowest empty level lies so near the vacuum's that it may be a diffuse state, which spreads out from the layer's faces. Its depth, and so the gap and the affinity, can depend much on the functional."]}, "run_times": {"this_property": ["r²SCAN+rVV10 single point, 8 runs (36 atoms): from 10 s to 13 s (both of those: 48 k-points) on 16 vCPUs, summing to 90 s.", "r²SCAN+rVV10 relaxation in a fixed cell, 13 runs (36 atoms): from 16 s (48 k-points, 6 steps) to 32 s (12 k-points, cell with vacuum, 7 steps) on 16 vCPUs (AMD EPYC), summing to 4.3 min.", "r²SCAN+rVV10 single point with band energies, 2 runs (36 atoms, 12 k-points, cell with vacuum): 17 s (bands at 20 k-points) and 36 s (bands at 55 k-points) on 16 vCPUs (AMD EPYC).", "HSE06 single point (36 atoms, 6 k-points, cell with vacuum): 17 s on 32 vCPUs (AMD EPYC).", "HSE06 single point with band energies (36 atoms, 16 k-points, bands at 2 k-points): 38 s on 16 vCPUs (AMD EPYC).", "Together these used 2.1 vCPU-hours."]}}